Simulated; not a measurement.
{"reaction": "As(NEt2)3 → As(NEt2)2 + NEt2", "what": "Loss of NEt2 from tris(diethylamino)arsine as a radical, in the gas", "ligands": {"NEt2": "diethylamido"}, "about": "Each species is calculated as one uncharged molecule in vacuum, in its lowest form found, whatever its form in a real solid, liquid or vapour. Molecules are chosen to fill series, and some have never been made.", "series": ["Loss of NEt2 from M(NEt2)3 as a radical, in the gas", "Loss of X from AsX3 as a radical, in the gas", "Loss of NEt2 from As(NEt2)Z2 as a radical, in the gas"], "method": {"program": "The DFT code, in Gaussian basis sets, with all electrons and scalar relativity (X2C).", "structures": "Shapes, conformers and spins were searched with the learned potential OrbMol-v2. The lowest few of each spin were then relaxed in PBE0-D3(BJ), which also gave the harmonic vibrations. That used x2c-TZVPPall on C and H, and the energies' basis on other atoms.", "energies": "Single points on those structures, each with a search for lower electronic states, in x2c-TZVPPall (quadruple zeta from K on) with added diffuse functions, and with no counterpoise correction. Open shells are unrestricted, and so is a singlet where that lowers it. Each species has the spin that is lowest in ωB97M-V, which is the main method. ωB97M(2) is a double hybrid.", "CCSD(T)": "On restricted Hartree–Fock orbitals, in x2c-TZVPPall, plus MP2's change on going to x2c-QZVPPall with added diffuse functions. Hf to Hg instead have cc-pwCVTZ-PP and cc-pwCVQZ-PP, with core potentials. The valence is correlated, with any shells just under it, and the rest is frozen. It isn't extrapolated to a complete basis.", "thermal_terms": "An ideal gas at 1 bar, of rigid rotors with PBE0-D3(BJ)'s unscaled harmonic vibrations. The entropy of modes under about 100 cm⁻¹ is damped by Grimme's formula. Only one conformer counts, so entropies and free energies of floppy molecules are rough. All the methods share these terms, and the spin–orbit shift.", "charges_and_bond_orders": "Intrinsic charges and spin populations come from the DFT code's own form of intrinsic atomic orbitals, and bond orders are Wiberg–Mayer indices in similar orbitals.", "spin_orbit_coupling": "Only degenerate radicals' first-order lowering is counted, from their PBE0 orbitals, or for a free atom from the DFT code's built-in PBE atom."}, "check_against_measurements": "This reaction counts as unchecked, as the check had too few cases like it. On 36 measured main-group bond enthalpies (nearly all to H, halogens or alkyls, and none of them to Ga or In), ωB97M-V is off by a mean of 10 kJ/mol (3.1%), and passes the marks that were set beforehand.", "check_of_the_search": "Of 139 random reactions that were searched again, with 2.5 times the effort and other random starts, 0 of 263 species and 2 of 32 saddles came out over 4 kJ/mol lower. The largest fall in a barrier was 41 kJ/mol (13%). The reaction enthalpies moved by a mean of 0.1 kJ/mol (0.04%). That leaves out 1 whose repeat hadn't ended.", "products_less_reactants": {"enthalpy_at_298_K_kJ_per_mol": {"ωB97M-V": 230.5, "PBE0-D3(BJ)": 217.0, "r²SCAN-D4": 200.7, "ωB97M(2)": 239.3, "CCSD(T)": 237.5}, "agreement": "The 5 values agree on its sign. They span 39 kJ/mol, or 17% of ωB97M-V's.", "its_parts_kJ_per_mol": {"ωB97M-V electronic energy": 244.4, "spin–orbit shift": 0.0, "PBE0-D3(BJ) zero-point energy": -17.4, "heating to 298 K": 3.6}, "PBE0-D3(BJ)_entropy_at_298_K_J_per_mol_K": 224, "ωB97M-V_Gibbs_energy_at_1_bar_kJ_per_mol": {"298 K": 164, "500 K": 119, "700 K": 75}, "D3(BJ)_dispersion's_part_of_PBE0's_value_kJ_per_mol": 35.8}, "the_broken_bond_in_PBE0-D3(BJ)": {"ligand": "NEt2", "distances_Å": {"As–N": 1.868}, "bond_order": 0.84, "relaxed_force_constant_N_per_m": 277, "ligand's_intrinsic_charge_e": -0.29, "ligand's_Bader_charge_e": -0.48, "electronic_energy_to_part_the_unrelaxed_fragments_kJ_per_mol": 276, "their_relaxation_afterwards_kJ_per_mol": {"the rest": -29, "the ligand": -17}}, "ceilings_on_the_rate": {"method": "A rough ceiling, as no path was searched: the equilibrium constant, times the rate at which the two products would rejoin if every collision of hard spheres 5 Å across did so, and at most kT/h. A barrier to rejoining, a change of spin or the need to line up makes the real rate lower, perhaps by powers of ten. It's the forward rate alone, in the high-pressure limit, so a small molecule at a reactor's pressure can be far slower, and a surface far faster. The rates aren't checked against measurements, and an error of 10 kJ/mol changes one 8-fold at 300 °C. The methods share their entropies, whose error can be tenfold too, and isn't in the spread.", "200 °C": {"log10_of_the_rate_per_s": {"ωB97M-V": -4.1, "PBE0-D3(BJ)": -2.6, "r²SCAN-D4": -0.8, "ωB97M(2)": -5.0, "CCSD(T)": -4.8}, "spread_across_methods_in_powers_of_ten": 4.3, "in_ωB97M-V": {"set_by": "the products' parting", "ΔH_kJ_per_mol": 229, "log10_of_the_prefactor_of_exp(−ΔH/RT)_per_s": 21.2}}, "300 °C": {"log10_of_the_rate_per_s": {"ωB97M-V": 0.3, "PBE0-D3(BJ)": 1.5, "r²SCAN-D4": 3.0, "ωB97M(2)": -0.5, "CCSD(T)": -0.3}, "spread_across_methods_in_powers_of_ten": 3.5, "in_ωB97M-V": {"set_by": "the products' parting", "ΔH_kJ_per_mol": 228, "log10_of_the_prefactor_of_exp(−ΔH/RT)_per_s": 21.1}}, "400 °C": {"log10_of_the_rate_per_s": {"ωB97M-V": 3.3, "PBE0-D3(BJ)": 4.4, "r²SCAN-D4": 5.6, "ωB97M(2)": 2.7, "CCSD(T)": 2.8}, "spread_across_methods_in_powers_of_ten": 3.0, "in_ωB97M-V": {"set_by": "the products' parting", "ΔH_kJ_per_mol": 227, "log10_of_the_prefactor_of_exp(−ΔH/RT)_per_s": 21.0}}}, "species": [{"species": "As(NEt2)3", "name": "tris(diethylamino)arsine", "formula": "C12H30AsN3", "spin": "singlet", "starts_relaxed": {"by the learned potential": 72, "by DFT, until clearly higher": 2}, "in_PBE0-D3(BJ)": {"bonds_to_the_centre": [{"ligand": "NEt2", "count": 1, "distances_Å": {"As–N": 1.868}, "bond_order": 0.84, "relaxed_force_constant_N_per_m": 277, "ligand's_intrinsic_charge_e": -0.29}, {"ligand": "NEt2", "count": 2, "distances_Å": {"As–N": 1.845}, "bond_order": 0.88, "relaxed_force_constant_N_per_m": 277, "ligand's_intrinsic_charge_e": -0.3}], "angles_degrees": {"N–As–N": [95, 96, 109]}, "centre's_charge_e": {"intrinsic": 0.89, "Bader": 1.49}, "dipole_moment_D": 0.5, "highest_filled_level_eV": -5.53, "orbital_gap_eV": 5.31, "zero_point_energy_kJ_per_mol": 1098.5, "entropy_at_298_K_J_per_mol_K": 643, "strongest_harmonic_infrared_bands_[cm⁻¹,km/mol]": [[1038, 176], [2982, 142], [3048, 181], [3122, 216], [3129, 150]], "atoms_Å": "As 0.000 0.000 0.000; C 3.244 -0.733 -2.370; C 2.535 -0.240 -1.120; N 1.207 0.286 -1.397; C 1.206 1.620 -1.976; C 1.564 2.758 -1.029; H 4.228 -1.134 -2.115; H 3.395 0.069 -3.094; H 2.667 -1.521 -2.855; H 3.170 0.500 -0.611; H 2.427 -1.076 -0.424; H 1.901 1.615 -2.821; H 0.217 1.809 -2.395; H 2.539 2.610 -0.561; H 0.819 2.849 -0.234; H 1.594 3.708 -1.566; C -3.562 0.445 0.478; C -2.441 1.345 -0.021; N -1.458 0.714 -0.876; C -1.924 0.146 -2.123; C -2.663 1.141 -3.001; H -4.272 1.017 1.081; H -3.166 -0.361 1.098; H -4.117 -0.005 -0.347; H -1.907 1.759 0.840; H -2.872 2.207 -0.543; H -2.565 -0.734 -1.958; H -1.045 -0.215 -2.660; H -2.056 2.031 -3.178; H -2.895 0.687 -3.966; H -3.607 1.461 -2.555; C -1.876 -3.212 0.784; C -0.505 -2.573 0.956; N -0.030 -1.830 -0.190; C 0.047 -2.537 -1.448; C 0.993 -3.727 -1.412; H -1.865 -3.986 0.015; H -2.622 -2.469 0.497; H -2.197 -3.680 1.716; H -0.532 -1.884 1.807; H 0.219 -3.354 1.228; H -0.945 -2.878 -1.776; H 0.395 -1.825 -2.196; H 0.655 -4.500 -0.719; H 1.995 -3.418 -1.108; H 1.062 -4.183 -2.402"}}, {"species": "As(NEt2)2", "name": "bis(diethylamido)arsenic", "formula": "C8H20AsN2", "spin": "doublet", "⟨S²⟩_in_ωB97M-V": 0.754, "starts_relaxed": {"by the learned potential": 52, "by DFT, until clearly higher": 2}, "in_PBE0-D3(BJ)": {"bonds_to_the_centre": [{"ligand": "NEt2", "count": 2, "distances_Å": {"As–N": 1.832}, "bond_order": 1.0, "relaxed_force_constant_N_per_m": 327, "ligand's_intrinsic_charge_e": -0.24}], "angles_degrees": {"N–As–N": [97]}, "centre's_charge_e": {"intrinsic": 0.47, "Bader": 0.93}, "centre's_intrinsic_spin_population": 0.76, "dipole_moment_D": 1.08, "highest_filled_level_eV": -4.44, "orbital_gap_eV": 2.84, "zero_point_energy_kJ_per_mol": 728.5, "entropy_at_298_K_J_per_mol_K": 531, "strongest_harmonic_infrared_bands_[cm⁻¹,km/mol]": [[1033, 112], [1224, 121], [3009, 119], [3045, 112], [3121, 153]], "atoms_Å": "As 0.000 0.000 0.000; C -1.475 -3.299 0.386; C -0.087 -2.872 -0.070; N -0.070 -1.636 -0.820; C -0.505 -1.693 -2.197; C 0.591 -2.160 -3.144; H -2.152 -3.440 -0.459; H -1.429 -4.241 0.937; H -1.906 -2.538 1.040; H 0.557 -2.748 0.803; H 0.366 -3.666 -0.677; H -0.835 -0.694 -2.500; H -1.383 -2.345 -2.295; H 1.437 -1.472 -3.109; H 0.951 -3.154 -2.872; H 0.224 -2.207 -4.172; C 1.399 -0.656 3.548; C 1.482 0.311 2.377; N 1.425 -0.355 1.095; C 2.657 -0.921 0.591; C 3.621 0.106 0.016; H 1.460 -0.123 4.499; H 2.213 -1.383 3.520; H 0.455 -1.205 3.518; H 0.647 1.017 2.439; H 2.395 0.913 2.457; H 2.404 -1.650 -0.182; H 3.146 -1.483 1.396; H 4.535 -0.376 -0.338; H 3.906 0.853 0.760; H 3.159 0.627 -0.825"}}, {"species": "NEt2", "name": "diethylaminyl radical", "formula": "C4H10N", "smiles": "CC[N]CC", "spin": "doublet", "⟨S²⟩_in_ωB97M-V": 0.754}], "run_times": ["search over shapes, conformers and spins, with the learned potential OrbMol-v2, 3 runs (15 to 46 atoms): 29 to 1,588 s each on 4 vCPUs (AMD EPYC).", "PBE0-D3(BJ) relaxations and vibrations, in the DFT code, 2 runs (31 to 46 atoms): 506 to 854 s each on 16 vCPUs (AMD EPYC, Intel Xeon).", "single points in four functionals, with PBE0's charges and bond orders, in the DFT code, 2 runs (31 to 46 atoms): 125 to 467 s each on 16 vCPUs (AMD EPYC).", "PBE0-D3(BJ) relaxations and vibrations, in the DFT code (15 atoms): 48 s on 4 vCPUs (AMD EPYC).", "single points in four functionals, with PBE0's charges and bond orders, in the DFT code (15 atoms): 64 s on 4 vCPUs (AMD EPYC).", "CCSD(T) in a triple-zeta basis, and MP2 in a quadruple-zeta one, in the DFT code, 2 runs (31 to 46 atoms): 125 to 224 s each on one H200.", "CCSD(T) in a triple-zeta basis, and MP2 in a quadruple-zeta one, in the DFT code (15 atoms): 129 s on 16 vCPUs (AMD EPYC).", "PBE0-D3(BJ) single points of the two unrelaxed fragments, in the DFT code (31 atoms): 12 s on 16 vCPUs (AMD EPYC)."]}